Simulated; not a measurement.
{"formula": "Y2Ni2Sn", "space_group": "Immm", "property": "Mössbauer parameters", "of": {"nucleus": "119Sn"}, "method": {"name": "r²SCAN", "program": "dft", "known_error": "In our tests its isomer shifts missed 27 measured ones by 0.12 mm/s on average, and its splittings were typically a quarter off, and too large for tin(II)."}, "notes": ["The parameters are for atoms at rest. The splitting has the sign of eQVzz, for the excited nucleus's tabulated quadrupole moment Q of −132 mb (Stone, IAEA, INDC(NDS)-0833, 2021).", "The isomer shift is against CaSnO₃ or SnO₂, from the density at the nucleus by a straight line that is fitted to measured shifts. How well it ranks similar crystals hasn't been tested.", "Spin–orbit coupling is left out, which can move the gradients at and beside Sn. In our tests it moved some heavy elements' by next to nothing, and Bi's in Bi₂Se₃ by over half."], "values": {"sites": {"Sn": {"isomer_shift_mm_per_s": 1.55, "quadrupole_splitting_mm_per_s": -0.19, "Vzz_1e21_V_per_m2": 2.19, "asymmetry": 0.61, "Vzz_axis": "along c"}}}, "structure": {"cell": {"a": 4.267, "b": 5.593, "c": 8.313}, "sites": [["Y", "4i", 0, 0, 0.2972], ["Ni", "4g", 0, 0.2881, 0], ["Sn", "2b", 0, 0.5, 0.5]], "relaxed_in": "r²SCAN", "starting_structure": "a calculated one from the Materials Project"}, "ground_state": {"method": "r²SCAN", "program": "dft", "energy_above_hull_meV_per_atom": 19, "magnetic_order": "none"}, "notes_on_the_results": {"notes": ["By Löwdin's projections, Sn's valence shell holds 1.34 s and 3.36 p electrons, of which the p orbital along the axis of Vzz holds 1.14 electrons, and the two across it 1.11 each on average. These counts move charge from anions to cations, so they compare only between sites with like neighbours, and to about 0.03 electron. So small an imbalance says little about the gradient. In a few test crystals an s electron was worth about +3.6 mm/s of shift, and a p electron −0.4."]}, "run_times": {"this_property": ["r²SCAN single point with electric field gradients (5 atoms, 4,000 k-points): 18 s on 16 vCPUs (Intel Xeon).", "r²SCAN single point with electric field gradients (5 atoms, 1,944 k-points): 16 s on 4 vCPUs (AMD EPYC).", "r²SCAN single point (5 atoms, 864 k-points): 22 s on 4 vCPUs (Intel Xeon).", "Together these used 7.3 vCPU-minutes."]}}